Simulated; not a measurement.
{"formula": "Mg2AgGa2Al2", "space_group": "C2/m", "property": "orbital make-up of the electronic states", "method": {"name": "r²SCAN, with Löwdin's projections of the states", "program": "our DFT code", "known_error": "In our tests on 61 crystals, our DFT code and VASP agreed within 0.05 eV on a centre and 1 point on a share nine times in ten, but another choice of orbitals often changes a share by 10 to 60% of itself, and typically moves a centre by 0.1 eV, or by 0.3 for an early metal's d and 0.7 for a metal's p."}, "notes": ["Our DFT code projects the states on free atoms' orbitals, made orthogonal by Löwdin's method, and our own script averages over energy, so counts and shares are approximate.", "A shell's centre is the mean energy of the middle 80% of its filled states, over all its element's atoms, and its marks are the means around their 10% and 90% points. Its count includes its share of the bonds, so a formally empty shell has one too.", "Energies are from the Fermi level, and states are counted down to −12 eV, or −17 for Ga 4s, Ga 4p and Al 3p. A shell may have gaps between its marks, so its centre is a mean and needn't be a level. Weight in a distant band can pull a mark far out, and the centre too.", "Densities of states are of both spins, and are converged to about 5%, except beside narrow peaks and in dips. Those at the Fermi level are averaged over about 0.1 eV, so beside a steep edge they take in its tail.", "The rest of the states lies in shells that aren't named, such as most elements' outer s, or in no orbital, as between the atoms. Most metals' empty p shells aren't projected on, so their neighbours' counts and shares take in part of that weight."], "structure": {"cell": {"a": 11.181, "b": 4.115, "c": 6.344, "beta": 112.94}, "sites": [["Mg", "4i", 0.3888, 0, 0.6591], ["Ag", "2a", 0, 0, 0], ["Ga", "4i", 0.1068, 0, 0.6815], ["Al", "4i", 0.2492, 0, 0.1534]], "relaxed_in": "r²SCAN", "starting_structure": "a calculated one from the Alexandria database"}, "values": {"filled_shells": {"Ag 4d": {"electrons_per_atom": 9.8, "centre_eV": -5.73, "lower_mark_eV": -6.4, "upper_mark_eV": -4.9}, "Ga 4s": {"electrons_per_atom": 1.2, "centre_eV": -6.61, "lower_mark_eV": -9.6, "upper_mark_eV": -1.4}, "Ga 4p": {"electrons_per_atom": 2.7, "centre_eV": -3.49, "lower_mark_eV": -7.2, "upper_mark_eV": -0.8}, "Al 3p": {"electrons_per_atom": 2.4, "centre_eV": -3.61, "lower_mark_eV": -8.2, "upper_mark_eV": -0.7}}, "states_at_the_fermi_level_per_eV_per_atom": 0.3, "mean_states_per_eV_per_atom_in_ranges_from_the_fermi_level": {"−1.5 to 0 eV": 0.34, "−0.3 to 0 eV": 0.31, "0 to 0.3 eV": 0.31, "0 to 1.5 eV": 0.34}, "shares_at_the_fermi_level_percent": {"Ga 4p": 31, "Al 3p": 28, "Ga 4s": 7, "Ag 4d": 2, "the rest": 33}, "states_at_the_fermi_level_per_eV_per_atom_of_its_element": {"Ag 4d": 0.038, "Ga 4s": 0.074, "Ga 4p": 0.32, "Al 3p": 0.29}}, "ground_state": {"method": "r²SCAN", "program": "our DFT code", "energy_above_hull_meV_per_atom": 118, "magnetic_order": "none"}, "notes_on_the_results": {"notes": ["Within 1.5 eV of the Fermi level the density of states, per eV and atom and averaged over about 0.1 eV, is highest (0.39) at the upper end of that range. Within 1.5 eV of the Fermi level it is lowest (0.30) at −0.05 eV."]}, "run_times": {"this_property": ["Our DFT code, r²SCAN single point with density of states (7 atoms, 486 k-points, 3,179-point k-mesh for the density of states): 65 s on 16 vCPUs (Intel Xeon)."]}}